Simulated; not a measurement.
{"formula": "TlSbS2", "space_group": "P-1", "property": "the electronic and static permittivities, Born charges and optical vibrations at Γ", "method": {"name": "the dielectric response, starting from the crystal as relaxed in LDA", "program": "our DFT code", "run_in": "LDA", "as_run": ["Our DFT code calculated the response to a field and the vibrations at Γ by perturbation theory in LDA, for the relaxed crystal. The k-mesh may be coarse for the vibrations. It wasn't refined further, since a small error in their forces would change the static permittivity by under 4%."], "by_quantity": ["birefringence: LDA, of the electrons alone, at long wavelengths; in size", "refractive index: LDA, of the electrons alone, at long wavelengths"], "in_general": "Perturbation theory gives the electronic permittivity and, except in most magnets, the Born charges. Where it can't take the ground state's functional, another stands in. Harmonic vibrations give the ions' part. Against measurements, r²SCAN's electronic permittivity was typically 5% off (HSE06's 2%), at worst 31% high or 66% low, and the top frequency 3%. Across 120 crystals, r²SCAN's static permittivity was typically 4% off below 20, and 21% above. Our DFT code gives the electrons' response and force constants. A repeat uses VASP. Our own scripts take slopes where runs give only forces or Berry phases, impose symmetry and sum rules, find the modes, and apply Gonze and Lee's formulas.", "caveats": ["In our tests r²SCAN's ε∞ was 7% above measurement in GaAs, but 29% in Cu₂O, whose band edge has d states."]}, "notes": ["Our DFT code calculated the response to a field and the vibrations at Γ by perturbation theory in LDA, for the relaxed crystal. The k-mesh may be coarse for the vibrations. It wasn't refined further, since a small error in their forces would change the static permittivity by under 4%."], "caution": "Some of these results are doubtful; see the notes after them.", "structure": {"cell": {"a": 5.937, "b": 6.178, "c": 11.528, "alpha": 103.04, "beta": 96.06, "gamma": 105.14}, "sites": [["Tl", "2i", 0.0634, 0.3021, 0.1656], ["Tl", "2i", 0.3996, 0.7169, 0.581], ["Sb", "2i", 0.1077, 0.2302, 0.6591], ["Sb", "2i", 0.4458, 0.78, 0.09], ["S", "2i", 0.0831, 0.1857, 0.4063], ["S", "2i", 0.1365, 0.2304, 0.8875], ["S", "2i", 0.4796, 0.7996, 0.8583], ["S", "2i", 0.4733, 0.7766, 0.3269]], "relaxed_in": "LDA", "starting_structure": "a measured one from the Crystallography Open Database"}, "values": {"electronic_permittivity": 14.21, "static_permittivity": 46.3, "refractive_index": 3.769, "birefringence": 0.616, "lowest_optical_vibration_at_Γ_in_cm⁻¹": 29, "highest_vibration_at_Γ_without_the_longitudinal_shift_in_cm⁻¹": 317, "highest_vibration_at_Γ_with_the_longitudinal_shift_in_cm⁻¹": 329}, "notes_on_the_results": {"notes": ["Electronic permittivity ε∞, with the ions held: principal values of 12.08, 13.80 and 16.74, with a mean of 14.21. Well below the gap and above the vibrations, the mean gives a refractive index of 3.769, and the birefringence is 0.616. In LDA, whose gaps are usually too narrow, the least direct gap is only 0.75 eV, so the index and the figures that follow from it may be too large. In our tests r²SCAN's ε∞ was 7% above measurement in GaAs, but 29% in Cu₂O, whose band edge has d states.", "Born charges in e, as means over directions, with their range over an element's sites: Tl +2.37 to +2.39, Sb +3.82 to +4.07, S −3.42 to −3.01.", "Static permittivity, with the ions free and the cell held: principal values of 20.6, 25.7 and 92.7, with a mean of 46.3. Of the 32.1 that the ions add to the mean, 11.6 comes from the vibration at 116 cm⁻¹ (kinetic energy 65% S and 33% Sb), 4.23 from that at 35 cm⁻¹ (53% Tl, 37% Sb and 10% S) and 3.35 from that at 58 cm⁻¹ (45% Tl, 37% Sb and 18% S). The lowest vibration that adds 0.1 or more is at 33 cm⁻¹ (71% Tl, 17% Sb and 12% S), and adds 0.48. The polar vibrations' mean frequency, weighted by what each adds and taken over inverse squares, is 67 cm⁻¹.", "Optical vibrations at Γ, without the longitudinal shift, run from 29 to 317 cm⁻¹, and number 45. The lowest one's kinetic energy is 59% Tl, 26% Sb and 15% S, and the highest one's 82% S and 18% Sb. With the field that a long polar wave brings, the highest frequency in any direction is 329 cm⁻¹."], "on_the_method": {"caveats": ["In LDA, whose gaps are usually too narrow, the least direct gap is only 0.75 eV, so the index and the figures that follow from it may be too large."]}}, "run_times": {"this_calculation": ["Our DFT code, LDA DFPT Γ-point phonons, permittivity and Born charges with their ground state (16 atoms, 120 k-points, 192-point k-mesh for the density and further k-points of its own for the field's response): 7.0 min on 16 vCPUs (Intel Xeon)."]}}